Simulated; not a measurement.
{"formula": "Cu2SiS3", "space_group": "Cc", "property": "point defect", "of": {"defect": "Cu on Si's site"}, "method": {"name": "r²SCAN supercell at one k-point, searched from several starting structures in PBEsol, corrected for its size, and set against HSE06's band edges", "program": "VASP 6.6.1, with our DFT code for the band edges and the permittivity, and pydefect 0.10.1 for the correction", "known_error": "This sort of defect wasn't checked systematically, but donors' levels deeper than 0.1 eV were 0.4 eV from measured ones on average, and anion vacancies' 0.6 eV; formation energies were 0.5 eV off for Schottky and Frenkel pairs, nearly all in halides, and a like calculation of neutral oxygen vacancies was 0.8 eV off."}, "notes": ["Charges from +3 to −3 were calculated, in a supercell of 48 atoms whose images lie 9.6 Å apart. There, at one mean-value k-point, away from Γ, VASP relaxed 19 defect structures with PBEsol, and then, with r²SCAN, the best at each charge that the defect held. A relaxation stops, often at its first step in the second functional, once it is predicted to gain under 4 meV more in the first or 8 meV in the second, and that gain is counted. One that runs out of steps may have up to 50 meV left. The size correction (after Kumagai and Oba) uses a static permittivity of 9.0 to 10.7 by axis.", "Where Cu has a partly filled d or f shell, its levels are less sure, since r²SCAN misplaces such a shell.", "The remaining notes are on the crystal's structure and ground state.", "r²SCAN puts Cu's and Ag's filled d levels too high, so such a compound's gap is typically 0.6 to 1.1 eV too narrow, and can close."], "caution": "Some of these results are doubtful; see the notes after them.", "values": {"host_band_gap_eV": 2.46, "stable_charges": null, "transition_levels": [{"charges": "0/-1", "above_valence_band_eV": null, "below_conduction_band_eV": null}, {"charges": "-1/-2", "above_valence_band_eV": null, "below_conduction_band_eV": null}, {"charges": "-2/-3", "above_valence_band_eV": null, "below_conduction_band_eV": null}], "formation_energy_with_fermi_level_at_valence_band_top_eV": {"0": null, "-1": null, "-2": null, "-3": 5.67}, "formation_energy_with_fermi_level_in_mid_gap_eV": null, "growth_for_these_energies": {"favours_the_defect": "most", "chemical_potentials_from_elements_at_0_K_eV": {"Cu": -0.03, "Si": -0.28}, "in_equilibrium_with": ["the phases into which the crystal would decompose, in its place", "solid Cu₅Si₂S₇ (structure by analogy)"]}, "unpaired_electrons": {"-1": 2, "-2": 1, "-3": 0}}, "structure": {"cell": {"a": 6.308, "b": 11.103, "c": 6.288, "beta": 108.32}, "sites": [["Cu", "4a", 0, 0.0875, 0], ["Cu", "4a", 0, 0.2549, 0.4969], ["Si", "4a", 0.0215, 0.4152, 0.0197], ["S", "4a", 0.3716, 0.4158, 0.1168], ["S", "4a", 0.3821, 0.2387, 0.6171], ["S", "4a", 0.387, 0.0758, 0.1442]], "relaxed_in": "r²SCAN", "starting_structure": "a calculated one from the Materials Project"}, "ground_state": {"method": "r²SCAN", "program": "our DFT code", "energy_above_hull_meV_per_atom": 6, "magnetic_order": "none"}, "notes_on_the_results": {"notes": ["Aligned by the mean electrostatic potential, HSE06's valence-band top lies 0.72 eV below r²SCAN's, and its conduction-band bottom 0.11 eV above r²SCAN's, whose gap is 1.63 eV with the supercell's settings. Unless it is said below, a deep level stays put while those edges move, so its depth changes by that edge's shift.", "The level (0/−1) isn't given: a further hole may well be held like the one before it, but this method can't show how deeply. It isn't known whether the defect can turn positive.", "At a charge of −3, it has 4 S at 2.23 to 2.31 Å, where Si had 4 S at 2.10 to 2.25 Å. At a charge of −2, with one unpaired electron and 49% of the atoms' spin on one Cu and two S, it has 4 S at 2.21 to 2.32 Å, where Si had 4 S at 2.10 to 2.25 Å. At a charge of −1, with two unpaired electrons and 48% of the atoms' spin on three Cu and two S, it has 4 S at 2.21 to 2.31 Å, where Si had 4 S at 2.10 to 2.25 Å.", "These energies put the crystal 6 meV per atom above its competing phases of other formulas, which is within the functional's error, so it is taken as level with them, which narrows the chemical potentials' range or fixes them.", "The following capture's numbers are only for information, and aren't settled, since the energy of one of its two charges isn't. At a charge of −2 the defect can capture a hole from the valence-band top, which frees 1.53 eV. The atoms then move, by 1.1 amu^½ Å in mass-weighted distance, and give 0.07 eV to phonons, so the emission peaks at 1.46 eV. Of that relaxation, 0.04 eV is the correction for the cell's size, mostly for the ions' polarisation beyond it. The motion and its forces are only those within the cell. They relax too little within the cell for the phonons' energy to be told from noise, but by a classical estimate the band is 0.14 eV wide at half its height at 300 K. As it came, that energy is 37 meV, for a Huang–Rhys factor of 1.8, which is only for information. The two states' parabolas cross 8.0 eV up, which is the classical barrier to capture without light. Any error in HSE06's gap passes into these energies. With so little relaxation the barrier can't be told from noise either. In our tests in GaN, this method's emission peaks were 0.15 to 0.9 eV too low.", "This method gives each carrier all of its band edge's move from r²SCAN to HSE06, or none of it, though a carrier may really take a part. Carriers that several atoms near the defect share are given none, which may leave the calculated state too low at a charge of +1, −1 and −2. Carriers in a wide orbital are given all of it, which raises the calculated state by 4.3 eV at a charge of +3, 3.6 eV at +2 and 2.2 eV at +1, and may be too much. So the energy at a charge of +3, +2, +1, −1 or −2 turns on that, and isn't settled. That leaves the list of stable charges, the formation energy in mid-gap and the levels (0/−1), (−1/−2) and (−2/−3) unsettled.", "These further numbers aren't settled. By r²SCAN's own states, at +3, +2, +1, 0, −1, −2 and −3, (0/−1) lies 0.42 eV inside the valence band. A carrier in a wide orbital is counted from its band edge there, and moves with it from r²SCAN to HSE06. The energy of so spread a hole depends on the cell. At its one k-point, the perfect crystal's highest filled level lies 0.11 eV below the valence-band top.", "These numbers aren't settled, and are only for information. The charges that came out stable are 0, −1, −2 and −3. With the Fermi level at the valence-band top, the formation energy came out at 4.37 eV at a charge of +3, 3.61 eV at +2, 2.48 eV at +1, 1.86 eV or less at 0, 1.99 eV at −1 and 3.52 eV at −2. A bound isn't a run's energy, but that of the next charge with a weakly bound carrier added. Counted from the valence-band top, the runs put the level (−1/−2) at 1.53 eV and the level (−2/−3) at 2.15 eV. In mid-gap the formation energy came out at 0.76 eV.", "With the Fermi level less than 0.56 eV below the conduction-band bottom its energy is below zero, so it would form until it had pushed the Fermi level back.", "The size correction reaches 2.2 eV, so the energy at a charge of −3 is less sure. Each charge's spin was chosen in PBEsol, at a k-point that splits degenerate levels, so a higher one may be the true one. Only the nearest neighbours are listed, so longer bonds may be left out. HSE06 often makes so wide a gap too narrow, by a few tenths of an eV or, in the widest, by over 2 eV, so levels may lie further from one edge or both than is given, and one just inside the true gap may be missed. The edges' error also passes into the formation energies of charged states, and of those with a shallow or localised carrier."]}, "run_times": {"this_property": ["Our DFT code, r²SCAN single point (12 atoms, 45 k-points): 6 s on 4 vCPUs (AMD EPYC 9R45).", "Our DFT code, HSE06 single point with band energies (12 atoms, 45 k-points, bands at 4 k-points): 86 s on 16 vCPUs (AMD EPYC).", "Our DFT code, r²SCAN single point with band energies (12 atoms, 108 k-points, bands at 4 k-points): 20 s on 4 vCPUs (AMD EPYC).", "Our DFT code, r²SCAN DFPT Γ-point phonons, permittivity and Born charges with their ground state (12 atoms, 80 k-points, further k-points of its own for the field's response): 86 s on 16 vCPUs (AMD EPYC).", "pydefect, finite-size charge corrections, 31 runs: 2 to 4 s each on 4 vCPUs (AMD EPYC), summing to 79 s.", "Its runs, timed or not, include those on the perfect crystal, and any on an element, but not those behind its hull of competing phases."]}}